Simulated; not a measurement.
{"formula": "Ba2PdPtO6", "space_group": "P-3m1", "property": "spin–orbit splittings at the band edges", "method": {"name": "r²SCAN with spin–orbit coupling", "program": "dft", "known_error": "In our tests on 11 semiconductors with no atom heavier than tellurium, r²SCAN's split-off energies were typically 5% under the measured ones (in Carrier and Wei, arXiv:cond-mat/0403409), while its gaps are usually too narrow, and its spin splittings have had only one test against measurement (Sakano et al., arXiv:1205.3005)."}, "notes": ["The bands, and so the gap, were made self-consistent with spin–orbit coupling, with no atom moved.", "The crystal has an inversion, which with time reversal keeps every level twofold, so no band's spins are split.", "The remaining notes are on the crystal's structure and ground state.", "In our tests on compounds of Rh, Ir, Pd, Pt or Au with oxygen or a halogen, the gap in r²SCAN was typically 30 to 50% narrower than HSE06's, which may itself be too wide."], "structure": {"cell": {"a": 5.691, "c": 5.366}, "sites": [["Ba", "2d", "1/3", "2/3", 0.2423], ["Pd", "1a", 0, 0, 0], ["Pt", "1b", 0, 0, 0.5], ["O", "6i", 0.1537, 0.8463, 0.7517]], "relaxed_in": "r²SCAN", "starting_structure": "a calculated one from the Alexandria database"}, "values": {"r²SCAN_gap_without_the_coupling_eV": 1.55, "r²SCAN_gap_with_the_coupling_eV": 1.45, "valence_top_at": "Γ", "conduction_bottom_at": "L", "valence_spin_splitting_meV": 0, "valence_spin_splitting_coefficient_α_eV_Å": 0, "conduction_spin_splitting_meV": 0, "conduction_spin_splitting_coefficient_α_eV_Å": 0}, "ground_state": {"method": "r²SCAN", "program": "dft", "energy_above_hull_meV_per_atom": 32, "magnetic_order": "none"}, "notes_on_the_results": {"notes": ["Without the coupling, neither edge is a threefold level that lies clear of the other bands, so no split-off energy is given."]}, "run_times": {"this_property": ["r²SCAN+SOC single point with band energies (10 atoms, 80 k-points, with a search for the band edges over many further k-points): 9 s on 16 vCPUs (AMD EPYC)."]}}